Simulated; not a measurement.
{"formula": "Y3InO", "space_group": "I4/mmm", "property": "Bader charges", "method": {"name": "r²SCAN, with Bader's analysis of the density", "program": "our DFT code", "known_error": "In our tests on over 100 crystals, our DFT code's and VASP's mean charges of an element differed by 0.01 e in the median, and by about 0.3 e at most, in perchlorates, where our DFT code's match a calculation with all the electrons."}, "notes": ["Sites are numbered by element in the order of the structure's list, and are given only where an element's atoms differ by 0.05 e or more.", "A Bader charge is not an oxidation state: in a salt it's usually smaller, and in an alloy it also counts how the atoms share the space.", "Our own script averages the atoms' charges, and gives any maximum of the density on a bond between two like atoms of a non-metal or metalloid to those atoms.", "Electrons between the atoms, as in an electride, count as an atom's unless the density has a maximum there."], "caution": "The crystal's structure or ground state is in some doubt; see the notes after the results.", "values": {"mean_charges_e": {"Y": 1.29, "In": -2.24, "O": -1.55}, "charges_of_unlike_sites_e": {"Y1": 0.7, "Y2": 1.69, "Y3": 1.49}, "mean_basin_volumes_Å3": {"Y": 19.5, "In": 43.8, "O": 13.7}, "electrons_outside_the_atoms_per_formula_unit": 0.09}, "structure": {"cell": {"a": 4.609, "c": 21.981}, "sites": [["Y", "4c", 0, 0.5, 0], ["Y", "4d", 0, 0.5, 0.25], ["Y", "4e", 0, 0, 0.1245], ["In", "4e", 0, 0, 0.3847], ["O", "4e", 0, 0, 0.2256]], "relaxed_in": "r²SCAN", "starting_structure": "a calculated one from the Alexandria database"}, "ground_state": {"method": "r²SCAN", "program": "our DFT code", "energy_above_hull_meV_per_atom": 64, "magnetic_order": "ferromagnetic", "kind_of_order_is_decided_in_this_method": false}, "notes_on_the_results": {"notes": ["The density has maxima away from the nuclei, whose 0.09 electrons per formula unit belong to no atom.", "The remaining notes are on the crystal's structure and ground state.", "Another structure of this formula, one built by analogy with a form of Pr₃InO, in space group Pm-3m, lies 50 meV per atom below the crystal.", "The magnetic order is undecided, since the lowest states are too close to rank with confidence. DFT often gives a metal weak moments that the real one lacks, so this one's may not be real."]}, "run_times": {"this_property": ["Our DFT code, r²SCAN single point with Bader charges, 2 runs (10 atoms, 512 k-points, spin-polarised): 31 to 36 s each on 16 vCPUs."]}}